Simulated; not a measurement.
{"formula": "Cu2C4N2H3SCl", "space_group": "P-1", "property": "large polarons", "method": {"name": "r²SCAN+rVV10, by Fröhlich's model and Feynman's solution of it, from the band masses, the Born charges and the vibrations at Γ, with the response to a field in r²SCAN", "program": "dft", "known_error": "In our tests on six simple semiconductors and halides, the electrons' coupling lay within 20% of the value that follows from measurements in five (listed by Devreese, arXiv:cond-mat/0004497) and was half of it in CuCl (whose measured phonon we took from memory), and holes, edges of d or f bands and compounds of Pb, Bi or Po weren't tested."}, "notes": ["Masses are in electron masses, at the polar phonons' energy from each band edge, and α is the Fröhlich coupling. The model leaves out short-range forces, which can trap a carrier whatever its α.", "Here k is in the reciprocal vectors of the cell that is given.", "The remaining notes are on the crystal's structure and ground state.", "r²SCAN binds monovalent Cu in halides too weakly against divalent Cu and the metal, by 0.3 to 0.5 eV for each Cu atom in our tests against measurement. So it makes the real CuCl, CuBr and CuI unstable, and halides with less Cu too stable.", "r²SCAN+rVV10 puts Cu's and Ag's filled d levels too high, so such a compound's gap is typically 0.6 to 1.1 eV too narrow, and can close."], "caution": "Some of these results are doubtful; see the notes after them.", "structure": {"cell": {"a": 3.779, "b": 8.018, "c": 10.191, "alpha": 96.66, "beta": 92.84, "gamma": 95.11}, "sites": [["Cu", "2i", 0.0455, 0.429, 0.3782], ["Cu", "2i", 0.3607, 0.8982, 0.6091], ["C", "2i", 0.0073, 0.2432, 0.9082], ["C", "2i", 0.0787, 0.6284, 0.1634], ["C", "2i", 0.1319, 0.2346, 0.6496], ["C", "2i", 0.1678, 0.112, 0.8422], ["N", "2i", 0.0144, 0.6308, 0.292], ["N", "2i", 0.2286, 0.1059, 0.7134], ["H", "2i", 0.0457, 0.7537, -0.0119], ["H", "2i", 0.2027, 0.5195, 0.1206], ["H", "2i", 0.2517, 0.007, 0.8903], ["S", "2i", 0.1914, 0.2217, 0.481], ["Cl", "2i", 0.4637, 0.7237, 0.7907]], "relaxed_in": "r²SCAN+rVV10", "starting_structure": "a measured one from the Crystallography Open Database"}, "values": {"electron_frohlich_coupling": null, "electron_polaron_binding_meV": null, "electron_polaron_mass_m_e": null, "hole_frohlich_coupling": null, "hole_polaron_binding_meV": null, "hole_polaron_mass_m_e": null, "mean_longitudinal_polar_phonon_meV": null}, "ground_state": {"method": "r²SCAN+rVV10", "program": "dft", "energy_above_hull_meV_per_atom": 231, "magnetic_order": "none"}, "notes_on_the_results": {"notes": ["A polar vibration is so soft that the coupling depends on small errors in the forces. The lowest polar one lies at 34 cm⁻¹, and its kinetic energy is 69% Cu and 18% Cl. Adding (2.5 meV)² to the square of each vibration's energy changes the coupling by more than our limit of 8%.", "ε∞ is 4.82 and ε₀ is 10.0, and 1/ε∞ − 1/ε₀, as a mean over directions, is 0.105. The longitudinal polar modes that screen most lie between 6 and 25 meV. One mean stands for them only roughly. Of all this, only ε∞ counts as a value.", "Electrons, at the zone-boundary point k = (0, 0, 0.5): the conductivity mass is 2.7, and α uses ⟨√m⟩² = 3.1. Summed over the polar modes, α is 6.93, and with a mean phonon of 12 meV the length √(ħ/2mω) is 10.3 Å. The polaron is bound by 93.6 meV, and its mass is 64. By direction and band, the masses run from about 1.5 to 7.5 or more, so one mass stands for them only roughly. The polaron's binding and mass are unsure, since so strongly coupled a carrier may well trap itself and hop, which a large polaron's model doesn't describe. Another valley at a point near k = (0.5, 0, −0.5), 0.12 eV further from the gap, is left out. None of these numbers for the electrons counts as a value, since they rest on that soft vibration.", "Holes, at a point near k = (0.03, 0.45, 0.35): the conductivity mass is 3.7, and α uses ⟨√m⟩² = 4.1. Summed over the polar modes, α is 7.62, and with a mean phonon of 12 meV the length √(ħ/2mω) is 8.8 Å. The polaron is bound by 109 meV, and its mass is 180. With the band's anisotropy, the coupling is taken to add to the polaron's mass as α = 8.57 would in a round band. By direction and band, the masses run from about 2.3 to 9.5 or more, so one mass stands for them only roughly. The polaron's binding and mass are unsure, since so strongly coupled a carrier may well trap itself and hop, which a large polaron's model doesn't describe. None of these numbers for the holes counts as a value, since they rest on that soft vibration, and since in r²SCAN+rVV10 another valley at a point near k = (0.19, 0.43, −0.54), or a flat stretch of the band, lies within 0.05 eV of their edge, and the model leaves that out.", "With so narrow a calculated gap, ε∞ and a light band's mass can be far off, and the polarons' values with them."]}, "run_times": {"this_property": ["r²SCAN+rVV10 finite-difference Γ-point phonons with their ground state, 2 runs (26 atoms): 21 min (96 k-points) and 57 min (312 k-points) on 16 vCPUs (Intel Xeon).", "r²SCAN DFPT permittivity and Born charges with their ground state (26 atoms, 96 k-points, further k-points of its own for the field's response): 28 s on 16 vCPUs (AMD EPYC).", "r²SCAN+rVV10 single point with band energies, 7 runs (26 atoms, 36 k-points): from 4 s (bands at 22 k-points) to 47 s (bands at 392 k-points) on 16 vCPUs, summing to 1.9 min.", "Together these used 22 vCPU-hours."]}}